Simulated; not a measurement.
{"formula": "Rh2S3", "space_group": "R-3c", "property": "electronic permittivity and Born charges", "method": {"name": "HSE06 perturbation theory, with the ions held, on the structure from r²SCAN", "program": "dft", "known_error": "In our tests of HSE06 on 19 crystals without moments, the electronic permittivity was typically 2% from the measured one, and at worst 35% too low."}, "notes": ["The indices and the reflectance, at normal incidence, hold well below the gap and above the vibrations, and the polarisability is by Clausius and Mossotti's relation. A single permittivity is a mean over directions, and the single index and the reflectance follow from the mean electronic permittivity. The principal indices are listed lowest first, and the birefringence is their spread.", "Tensors have x along a and y in the plane of a and b, and a Born tensor is that of the atom at its site's listed position, with a row for each direction of the field.", "The structure's stability wasn't tested in HSE06."], "caution": "Some of these results are doubtful; see the notes after them.", "values": {"electronic_permittivity": 15.4, "refractive_index": 3.92, "principal_refractive_indices": [3.882, 3.882, 4.007], "birefringence": 0.125, "reflectance_below_the_gap": 0.353, "electronic_polarisability_Å3_per_formula_unit": 16.1, "electronic_permittivity_tensor": [[15.1, 0, 0], [0, 15.1, 0], [0, 0, 16.1]], "born_charges_e": [{"site": "Rh", "mean": -0.31, "tensor": [[-0.37, 0.91, 0], [-0.91, -0.37, 0], [0, 0, -0.19]]}, {"site": "S", "mean": 0.21, "tensor": [[-0.5, 0, 0], [0, 1.0, 0.89], [0, 0.89, 0.13]]}]}, "structure": {"cell": {"a": 5.98, "c": 15.823}, "sites": [["Rh", "12c", 0, 0, 0.1502], ["S", "18e", 0.3003, 0, 0.25]], "relaxed_in": "r²SCAN", "starting_structure": "a calculated one from the Materials Project"}, "ground_state": {"method": "r²SCAN", "program": "dft", "energy_above_hull_meV_per_atom": 0, "magnetic_order": "none"}, "notes_on_the_results": {"notes": ["Where the gap without exact exchange is narrow or closed, as it is here, HSE06's electronic permittivity can be far off.", "The remaining notes are on the crystal's structure and ground state.", "At its size, the gap in r²SCAN is typically 20 to 40% too narrow, by our tests, and can be under half the real one."]}, "run_times": {"this_property": ["HSE06 single point (10 atoms, 4×4×4 k-mesh): 12 s on 16 vCPUs (Intel Xeon).", "HSE06 DFPT permittivity and Born charges with their ground state (10 atoms, 4×4×4 k-mesh, 6×6×6 k-mesh for the field's response in a reduced basis, 8×8×8 k-mesh for the sum of the electric susceptibility, 2×2×2 k-mesh for the exact exchange in that response): 11 min on 16 vCPUs (Intel Xeon).", "Together these used 2.9 vCPU-hours."]}}